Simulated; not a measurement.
{"formula": "Mn2NiRhN", "space_group": "P4/mmm", "property": "orbital make-up of the electronic states", "method": {"name": "r²SCAN, with Löwdin's projections of the states", "program": "our DFT code", "known_error": "In our tests on 61 crystals, our DFT code and VASP agreed within 0.05 eV on a centre and 1 point on a share nine times in ten, but another choice of orbitals often changes a share by 10 to 60% of itself, and typically moves a centre by 0.1 eV, or by 0.3 for an early metal's d and 0.7 for a metal's p."}, "notes": ["Our DFT code projects the states on free atoms' orbitals, made orthogonal by Löwdin's method, and our own script averages over energy, so counts and shares are approximate.", "A shell's centre is the mean energy of the middle 80% of its filled states, over all its element's atoms, and its marks are the means around their 10% and 90% points. Its count includes its share of the bonds, so a formally empty shell has one too.", "What a shell has below the lowest energy that is counted, as in the 2s bands of N, O and F, is left out, so its count can be short.", "Energies are from the Fermi level, and states are counted down to −12 eV. A shell may have gaps between its marks, so its centre is a mean and needn't be a level. Weight in a distant band can pull a mark far out, and the centre too.", "Densities of states are of both spins, and are converged to about 5%, except beside narrow peaks and in dips. Those at the Fermi level are averaged over about 0.1 eV, so beside a steep edge they take in its tail.", "The rest of the states lies in shells that aren't named, such as most elements' outer s, or in no orbital, as between the atoms. Most metals' empty p shells aren't projected on, so their neighbours' counts and shares take in part of that weight.", "The remaining notes are on the crystal's structure and ground state.", "r²SCAN can give a metal moments that are too large, or that the real one lacks, and can choose the wrong order.", "r²SCAN's large moments on Mn made several metals' volumes over 5% too large in our tests."], "structure": {"cell": {"a": 3.917, "c": 3.76}, "sites": [["Mn", "2e", 0, 0.5, 0.5], ["Ni", "1a", 0, 0, 0], ["Rh", "1c", 0.5, 0.5, 0], ["N", "1b", 0, 0, 0.5]], "relaxed_in": "r²SCAN", "starting_structure": "a calculated one from the Alexandria database"}, "values": {"filled_shells": {"Mn 3d": {"electrons_per_atom": 5.5, "centre_eV": -2.83, "lower_mark_eV": -5.3, "upper_mark_eV": -0.8}, "Ni 3d": {"electrons_per_atom": 8.7, "centre_eV": -1.9, "lower_mark_eV": -4.3, "upper_mark_eV": -0.5}, "Rh 4d": {"electrons_per_atom": 8.6, "centre_eV": -1.98, "lower_mark_eV": -3.9, "upper_mark_eV": -0.5}, "N 2p": {"electrons_per_atom": 4.4, "centre_eV": -6.07, "lower_mark_eV": -7.6, "upper_mark_eV": -1.9}}, "states_at_the_fermi_level_per_eV_per_atom": 0.44, "mean_states_per_eV_per_atom_in_ranges_from_the_fermi_level": {"−1.5 to 0 eV": 1.33, "−0.3 to 0 eV": 0.7, "0 to 0.3 eV": 0.37, "0 to 1.5 eV": 0.4}, "shares_at_the_fermi_level_percent": {"Rh 4d": 35, "Ni 3d": 30, "Mn 3d": 18, "N 2p": 5, "the rest": 12}, "states_at_the_fermi_level_per_eV_per_atom_of_its_element": {"Mn 3d": 0.2, "Ni 3d": 0.67, "Rh 4d": 0.77, "N 2p": 0.1}}, "ground_state": {"method": "r²SCAN", "program": "our DFT code", "energy_above_hull_meV_per_atom": 30, "magnetic_order": "antiferromagnetic"}, "notes_on_the_results": {"notes": ["Within 1.5 eV of the Fermi level the density of states, per eV and atom and averaged over about 0.1 eV, is highest (1.90) at −0.70 eV. It stays above half of that from −2.68 to −0.28 eV, which reaches beyond those 1.5 eV. Within 1.5 eV of the Fermi level it is lowest (0.30) at +0.50 eV."]}, "run_times": {"this_property": ["Our DFT code, r²SCAN single point with density of states (10 atoms, 405 k-points, 2,601-point k-mesh for the density of states, spin-polarised): 28 s on 16 vCPUs (Intel Xeon)."]}}